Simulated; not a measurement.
{"formula": "Sn6TeSe5", "space_group": "C2/m", "property": "Bader charges", "method": {"name": "r²SCAN+rVV10, with Bader's analysis of the density", "program": "our DFT code", "known_error": "In our tests on over 100 crystals, our DFT code's and VASP's mean charges of an element differed by 0.01 e in the median, and by about 0.3 e at most, in perchlorates, where our DFT code's match a calculation with all the electrons."}, "notes": ["A Bader charge is not an oxidation state: in a salt it's usually smaller, and in an alloy it also counts how the atoms share the space.", "Our own script averages the atoms' charges, and gives any maximum of the density on a bond between two like atoms of a non-metal or metalloid to those atoms.", "Electrons between the atoms, as in an electride, count as an atom's unless the density has a maximum there.", "The values leave out spin–orbit coupling.", "The remaining notes are on the crystal's structure and ground state.", "The ground state's two gaps alone don't show whether spin–orbit coupling has inverted the bands."], "caution": "The crystal's structure or ground state is in some doubt; see the notes after the results.", "values": {"mean_charges_e": {"Sn": 0.87, "Te": -0.7, "Se": -0.91}, "mean_basin_volumes_Å3": {"Sn": 23.9, "Te": 35.9, "Se": 30.3}}, "structure": {"cell": {"a": 7.384, "b": 12.852, "c": 7.402, "beta": 109.66}, "sites": [["Sn", "4i", 0.2566, 0, 0.7407], ["Sn", "8j", 0.2433, 0.328, 0.7463], ["Te", "2a", 0, 0, 0], ["Se", "2d", 0, 0.5, 0.5], ["Se", "4g", 0, 0.3306, 0], ["Se", "4h", 0, 0.1602, 0.5]], "relaxed_in": "r²SCAN+rVV10", "starting_structure": "a calculated one from the Alexandria database"}, "ground_state": {"method": "r²SCAN+rVV10", "program": "our DFT code", "energy_above_hull_meV_per_atom": 44, "magnetic_order": "none"}, "notes_on_the_results": {"notes": ["The remaining notes are on the crystal's structure and ground state.", "The ground state's bands, in r²SCAN+rVV10, touch or overlap only slightly, and that functional can close a real gap."]}, "run_times": {"this_property": ["Our DFT code, r²SCAN+rVV10 single point with Bader charges (12 atoms, 5×5×5 k-mesh): 18 s on 16 vCPUs (AMD EPYC)."]}}